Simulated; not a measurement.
{"formula": "LiCuIn2Se4", "space_group": "I-4", "property": "spin–orbit splittings at the band edges", "method": {"name": "r²SCAN with spin–orbit coupling", "program": "dft", "known_error": "In our tests on 11 semiconductors with no atom heavier than tellurium, r²SCAN's split-off energies were typically 5% under the measured ones (in Carrier and Wei, arXiv:cond-mat/0403409), while its gaps are usually too narrow, and its spin splittings have had only one test against measurement (Sakano et al., arXiv:1205.3005)."}, "notes": ["The bands, and so the gap, were made self-consistent with spin–orbit coupling, with no atom moved.", "The remaining notes are on the crystal's structure and ground state.", "r²SCAN+rVV10 puts Cu's and Ag's filled d levels too high, so such a compound's gap is typically 0.6 to 1.1 eV too narrow, and can close."], "caution": "Some of these results are doubtful; see the notes after them.", "values": {"r²SCAN_gap_without_the_coupling_eV": 0.86, "r²SCAN_gap_with_the_coupling_eV": 0.81, "valence_top_at": "Γ", "conduction_bottom_at": "Γ", "valence_split_off_energy_eV": 0.13, "valence_spin_splitting_meV": 0, "valence_spin_splitting_coefficient_α_eV_Å": 0.13, "conduction_spin_splitting_meV": 0, "conduction_spin_splitting_coefficient_α_eV_Å": "under 0.05"}, "measured": ["Measured on LiIn2CuSe4 (alloy, I-42d): band gap 1.5 eV."], "structure": {"cell": {"a": 5.832, "c": 11.72}, "sites": [["Li", "2a", 0, 0, 0], ["Cu", "2c", 0, 0.5, 0.25], ["In", "2b", 0, 0, 0.5], ["In", "2d", 0, 0.5, 0.75], ["Se", "8g", 0.2291, 0.257, 0.1281]], "relaxed_in": "r²SCAN+rVV10", "starting_structure": "a calculated one from the Materials Project"}, "ground_state": {"method": "r²SCAN+rVV10", "program": "dft", "energy_above_hull_meV_per_atom": 5, "magnetic_order": "none"}, "notes_on_the_results": {"notes": ["r²SCAN's gap with the coupling, 0.81 eV, is well under HSE06's with spin–orbit coupling, 1.51, which can make the spin splittings many times too large.", "Without the coupling, the valence edge at Γ has three levels within 12 meV. With it, the second pair of levels there lies 5.2 meV lower than the first, and the third 137 meV lower. That fits one threefold level which the crystal field has split, with a split-off energy of 134 meV, though the levels' orbitals weren't examined.", "Without the coupling, the conduction edge isn't a threefold level that lies clear of the other bands, so it gets no split-off energy.", "Spins at the valence edge: the band's two branches lie within 1 meV of each other. Near Γ they part by 2αk, with a linear coefficient α of 0.13 eV Å across [0 0 1] and next to nothing along it. The two branches carry next to no spin. What they have is about 2% of a full spin, and its share on one axis, 50%, doesn't count.", "Spins at the conduction edge: the band's two branches lie within 1 meV of each other. Near Γ they have no splitting that is linear in k, or one with a coefficient under 0.05 eV Å. The fit gives about 0.021, which is too small to be resolved here."]}, "run_times": {"this_property": ["r²SCAN single point, 2 runs (8 atoms): 8 s (4×4×4 k-mesh) and 22 s (200 k-points) on 4 vCPUs (Intel Xeon).", "r²SCAN single point with band energies, 2 runs (8 atoms, 128 k-points): 6 s (bands at 3 k-points) and 24 s (bands at 97 k-points) on 4 vCPUs.", "r²SCAN+SOC single point with band energies (8 atoms, 75 k-points, with a search for the band edges over many further k-points): 14 s on 16 vCPUs (AMD EPYC).", "Together these used 7.7 vCPU-minutes."]}}